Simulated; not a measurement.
{"formula": "Mg4In2Ga5", "space_group": "P2/m", "property": "orbital make-up of the electronic states", "method": {"name": "r²SCAN, with Löwdin's projections of the states", "program": "our DFT code", "known_error": "In our tests on 61 crystals, our DFT code and VASP agreed within 0.05 eV on a centre and 1 point on a share nine times in ten, but another choice of orbitals often changes a share by 10 to 60% of itself, and typically moves a centre by 0.1 eV, or by 0.3 for an early metal's d and 0.7 for a metal's p."}, "notes": ["Our DFT code projects the states on free atoms' orbitals, made orthogonal by Löwdin's method, and our own script averages over energy, so counts and shares are approximate.", "A shell's centre is the mean energy of the middle 80% of its filled states, over all its element's atoms, and its marks are the means around their 10% and 90% points. Its count includes its share of the bonds, so a formally empty shell has one too.", "Energies are from the Fermi level, and states are counted down to −17 eV. A shell may have gaps between its marks, so its centre is a mean and needn't be a level. Weight in a distant band can pull a mark far out, and the centre too.", "Densities of states are of both spins, and are converged to about 5%, except beside narrow peaks and in dips. Those at the Fermi level are averaged over about 0.1 eV, so beside a steep edge they take in its tail.", "The rest of the states lies in shells that aren't named, such as most elements' outer s, or in no orbital, as between the atoms. Most metals' empty p shells aren't projected on, so their neighbours' counts and shares take in part of that weight.", "These states are calculated without spin–orbit coupling, which would split In 5p."], "structure": {"cell": {"a": 8.571, "b": 3.126, "c": 9.104, "beta": 115.9}, "sites": [["Mg", "2m", 0.2016, 0, 0.5395], ["Mg", "2m", 0.283, 0, 0.0107], ["In", "2n", 0.3369, 0.5, 0.3249], ["Ga", "1b", 0, 0.5, 0], ["Ga", "2n", 0.0523, 0.5, 0.7258], ["Ga", "2n", 0.41, 0.5, 0.8197]], "relaxed_in": "r²SCAN", "starting_structure": "a calculated one from the Alexandria database"}, "values": {"filled_shells": {"In 5s": {"electrons_per_atom": 1.3, "centre_eV": -5.16, "lower_mark_eV": -8.5, "upper_mark_eV": -1.4}, "In 5p": {"electrons_per_atom": 2.2, "centre_eV": -3.19, "lower_mark_eV": -7.6, "upper_mark_eV": -0.5}, "Ga 4s": {"electrons_per_atom": 1.4, "centre_eV": -5.97, "lower_mark_eV": -9.3, "upper_mark_eV": -1.5}, "Ga 4p": {"electrons_per_atom": 2.5, "centre_eV": -3.24, "lower_mark_eV": -7.6, "upper_mark_eV": -0.6}}, "states_at_the_fermi_level_per_eV_per_atom": 0.36, "mean_states_per_eV_per_atom_in_ranges_from_the_fermi_level": {"−1.5 to 0 eV": 0.37, "−0.3 to 0 eV": 0.38, "0 to 0.3 eV": 0.34, "0 to 1.5 eV": 0.34}, "shares_at_the_fermi_level_percent": {"Ga 4p": 52, "In 5p": 19, "Ga 4s": 12, "In 5s": 5, "the rest": 12}, "states_at_the_fermi_level_per_eV_per_atom_of_its_element": {"In 5s": 0.096, "In 5p": 0.39, "Ga 4s": 0.095, "Ga 4p": 0.42}}, "ground_state": {"method": "r²SCAN", "program": "our DFT code", "energy_above_hull_meV_per_atom": 66, "magnetic_order": "none"}, "notes_on_the_results": {"notes": ["Within 1.5 eV of the Fermi level the density of states, per eV and atom and averaged over about 0.1 eV, is highest (0.39) at −0.45 eV. Within 1.5 eV of the Fermi level it is lowest (0.32) at +0.35 eV."]}, "run_times": {"this_property": ["Our DFT code, r²SCAN single point with density of states (11 atoms, 275 k-points, 1,512-point k-mesh for the density of states): 39 s on 16 vCPUs (AMD EPYC)."]}}